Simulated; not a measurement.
{"formula": "BaCu2Zn2As3", "space_group": "Cmcm", "property": "orbital make-up of the electronic states", "method": {"name": "r²SCAN, with Löwdin's projections of the states", "program": "our DFT code", "known_error": "In our tests on 61 crystals, our DFT code and VASP agreed within 0.05 eV on a centre and 1 point on a share nine times in ten, but another choice of orbitals often changes a share by 10 to 60% of itself, and typically moves a centre by 0.1 eV, or by 0.3 for an early metal's d and 0.7 for a metal's p."}, "notes": ["Our DFT code projects the states on free atoms' orbitals, made orthogonal by Löwdin's method, and our own script averages over energy, so counts and shares are approximate.", "A shell's centre is the mean energy of the middle 80% of its filled states, over all its element's atoms, and its marks are the means around their 10% and 90% points. Its count includes its share of the bonds, so a formally empty shell has one too.", "In our tests against measurement (in arXiv:1505.05245 and arXiv:2007.11150), r²SCAN put the d states of Zn and Cd 1.6 to 3.2 eV too high.", "Energies are from the Fermi level, and states are counted down to −12 eV, or −17 for Ba 5p, Zn 3d, As 4s and As 4p. A shell may have gaps between its marks, so its centre is a mean and needn't be a level. Weight in a distant band can pull a mark far out, and the centre too.", "Densities of states are of both spins, and are converged to about 5%, except beside narrow peaks and in dips. Those at the Fermi level are averaged over about 0.1 eV, so beside a steep edge they take in its tail.", "The rest of the states lies in shells that aren't named, such as most elements' outer s, or in no orbital, as between the atoms. Most metals' empty p shells aren't projected on, so their neighbours' counts and shares take in part of that weight.", "The empty d shell of Ba is projected on for the shares, and not for the counts.", "The d shell of Ba is wide enough to take in part of the neighbours' states, so its weight at the Fermi level can be too high.", "These states are calculated without spin–orbit coupling, which would split Ba 5p."], "values": {"filled_shells": {"Ba 5p": {"electrons_per_atom": 6.0, "centre_eV": -13.57, "lower_mark_eV": -13.9, "upper_mark_eV": -12.4}, "Cu 3d": {"electrons_per_atom": 9.8, "centre_eV": -2.79, "lower_mark_eV": -3.9, "upper_mark_eV": -1.6}, "Zn 3d": {"electrons_per_atom": 10.0, "centre_eV": -7.41, "lower_mark_eV": -7.6, "upper_mark_eV": -7.1}, "As 4s": {"electrons_per_atom": 1.8, "centre_eV": -11.03, "lower_mark_eV": -12.4, "upper_mark_eV": -5.8}, "As 4p": {"electrons_per_atom": 4.5, "centre_eV": -3.03, "lower_mark_eV": -6.0, "upper_mark_eV": -0.6}}, "states_at_the_fermi_level_per_eV_per_atom": 0.31, "mean_states_per_eV_per_atom_in_ranges_from_the_fermi_level": {"−1.5 to 0 eV": 0.5, "−0.3 to 0 eV": 0.39, "0 to 0.3 eV": 0.21, "0 to 1.5 eV": 0.094}, "shares_at_the_fermi_level_percent": {"As 4p": 64, "Cu 3d": 18, "Ba 5d": 6, "As 4s": 2, "Zn 3d": 2, "the rest": 8}, "states_at_the_fermi_level_per_eV_per_atom_of_its_element": {"Ba 5d": 0.14, "Cu 3d": 0.22, "Zn 3d": 0.019, "As 4s": 0.017, "As 4p": 0.53}}, "structure": {"cell": {"a": 4.173, "b": 12.588, "c": 12.083}, "sites": [["Ba", "4c", 0, 0.1787, 0.25], ["Cu", "8f", 0, 0.4546, 0.1447], ["Zn", "8f", 0, 0.1681, 0.5574], ["As", "4c", 0, 0.9058, 0.25], ["As", "8f", 0, 0.376, 0.5454]], "relaxed_in": "r²SCAN", "starting_structure": "a calculated one from the Materials Project"}, "ground_state": {"method": "r²SCAN", "program": "our DFT code", "energy_above_hull_meV_per_atom": 34, "magnetic_order": "none"}, "notes_on_the_results": {"notes": ["Within 1.5 eV of the Fermi level the density of states, per eV and atom and averaged over about 0.1 eV, is highest (0.58) at −1.05 eV. Within 1.5 eV of the Fermi level it is lowest (0.009) at +1.00 eV."]}, "run_times": {"this_property": ["Our DFT code, r²SCAN single point with density of states, 2 runs (16 atoms, 243 k-points, 1,734-point k-mesh for the density of states): 64 s to 2.0 min each on 16 vCPUs.", "Of these, the runs added for the analysis of the shells (methods run: r²SCAN) used 32 vCPU-minutes.", "Of these, the runs added for the analysis of the Fermi level (methods run: r²SCAN) used 17 vCPU-minutes.", "A calculation may also rest on runs that weren't added for it."]}}